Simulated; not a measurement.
{"formula": "AgTe2Se", "space_group": "I4mm", "property": "surface energy and work function", "of": {"face": "(1 1 2)", "terminations": ["TeSe, with AgTe at 1.30 Å beneath it as cut", "AgTe, with TeSe at 1.30 Å beneath it as cut"]}, "method": {"name": "r²SCAN+rVV10 on a slab", "program": "dft", "known_error": "In our r²SCAN tests, work functions were 0.2 eV too low on average and up to 0.7 (37 faces of 16 crystals), and five elements' mean surface energies within 21% of measurement; compounds' are untested."}, "notes": ["The surface stress is rough: in our test on one face of a metal, it went from 0.8 to 1.9 N/m with the mesh and the thickness.", "The cut breaks 7.7 Ag–Te (2.96 to 2.99 Å) and 7.7 Te–Se (2.96 to 2.98 Å) bonds per nm², for the two new faces together.", "The slab's two sides differ, so its energy and stress are their means, and any pair of numbers is in the order of the terminations.", "The slab is bare and stoichiometric. A learned potential (PET-OMat) chose its cut and starting positions, from which r²SCAN+rVV10 relaxed it, with its middle held. A reconstruction may have been missed, and no other thickness was tried.", "The values leave out spin–orbit coupling."], "caution": "Some of these results are doubtful; see the notes after them.", "values": {"mean_surface_energy_J_per_m2": 0.41, "work_function_eV": [4.81, 4.62], "mean_tensile_surface_stress_averaged_over_directions_N_per_m": 0.4, "outer_atoms_move_out_from_slab_middle_A": [{"Te": -0.03, "Se": -0.29}, {"Ag": -0.23, "Te": -0.13}]}, "structure": {"cell": {"a": 4.188, "c": 11.712}, "sites": [["Ag", "2a", 0, 0, 0], ["Te", "2a", 0, 0, 0.2553], ["Te", "2a", 0, 0, 0.5021], ["Se", "2a", 0, 0, 0.7562]], "relaxed_in": "r²SCAN+rVV10", "starting_structure": "a calculated one from the Alexandria database", "slab": {"atoms": 24, "thickness_A": 15.9, "surface_cell": {"a": 5.92, "b": 6.56, "gamma": 90.0}}}, "ground_state": {"method": "r²SCAN+rVV10", "program": "dft", "energy_above_hull_meV_per_atom": 39, "magnetic_order": "none"}, "notes_on_the_results": {"notes": ["The final run, on a finer mesh than the relaxation's, leaves forces of up to 0.10 eV/Å, so the moves are rough.", "Another cut of this face gives 0.46 J/m², as the mean of its two sides."]}, "run_times": {"this_property": ["The learned potential PET-OMat, first guess at the structure, which DFT may not use (4 atoms): 13 s on 4 vCPUs (AMD EPYC).", "The learned potential PET-OMat, screening and relaxations of candidate slabs, 3 runs (at most 112 atoms): from 38 s (1 face) to 3.0 min (12 faces) on 16 vCPUs (AMD EPYC), summing to 4.4 min.", "r²SCAN+rVV10 relaxation in a fixed cell, 4 runs (cell with vacuum): from 19 s (12 atoms, 81 k-points, 6 steps) to 3.9 min (24 atoms, 42 k-points, 9 steps) on 16 vCPUs (Intel Xeon), summing to 6.9 min.", "r²SCAN+rVV10 single point, 4 runs (cell with vacuum): from 23 s (12 atoms, 169 k-points) to 1.8 min (24 atoms, 90 k-points) on 16 vCPUs (Intel Xeon), summing to 4.2 min.", "r²SCAN+rVV10 single point, 3 runs (4 atoms): from 67 s (2,028 k-points) to 2.4 min (2,250 k-points) on 4 vCPUs (Intel Xeon), summing to 5.0 min.", "Together these used 4.5 vCPU-hours.", "These runs were for 4 cuts of its faces together."]}}